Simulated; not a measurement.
{"formula": "Ba2AuAt", "space_group": "R-3m", "property": "Mössbauer parameters", "of": {"nucleus": "197Au"}, "method": {"name": "r²SCAN+rVV10", "program": "dft", "known_error": "Those of linear gold(I) were 11 to 38% too small, and those of square-planar gold(III) up to 1.9 mm/s off, most of all where the measured one is near zero."}, "notes": ["Spin–orbit coupling is left out, which can move the gradients at and beside Au and At. In our tests it moved some heavy elements' by next to nothing, and Bi's in Bi₂Se₃ by over half.", "The line was fitted to shifts from −1.47 to +2.45 mm/s, so one outside that range may be further off.", "The remaining notes are on the crystal's structure and ground state.", "Nearly all the compounds of At from which the hull is built are copies of like elements' compounds, so a missing competing phase is likelier than usual.", "Spin–orbit coupling, left out unless a result names it, is strong in At. In our r²SCAN tests it raised four astatides' formation energies by 0.2 eV per At atom, lowered KAtF₄'s by as much, and narrowed the astatides' gaps by up to 0.9 eV.", "The ground state's two gaps alone don't show whether spin–orbit coupling has inverted the bands."], "structure": {"cell": {"a": 4.672, "c": 26.696}, "sites": [["Ba", "6c", 0, 0, 0.2654], ["Au", "3a", 0, 0, 0], ["At", "3b", 0, 0, 0.5]], "relaxed_in": "r²SCAN+rVV10", "starting_structure": "a guess, made by putting other elements into another crystal's structure, with its cell estimated from like compounds, by learned potentials and a fit to DFT's volumes"}, "values": {"sites": {"Au": {"isomer_shift_mm_per_s": null, "quadrupole_splitting_mm_per_s": -0.13, "Vzz_1e21_V_per_m2": -1.19, "asymmetry": 0, "Vzz_axis": "along c"}}}, "ground_state": {"method": "r²SCAN+rVV10", "program": "dft", "energy_above_hull_meV_per_atom": 0, "magnetic_order": "none"}, "notes_on_the_results": {"notes": ["The parameters are for atoms at rest. Velocities are for the γ ray of 77.3 keV. The splitting has the sign of eQVzz, for the ground level's tabulated quadrupole moment Q of +547 mb (Stone, IAEA, INDC(NDS)-0833, 2021).", "At Au the isomer shift comes out as +8.48 mm/s.", "By Löwdin's projections in the DFT code, Au's d orbitals hold 9.68 electrons, and dxy + dx²−y² − (dxz + dyz)/2 − dz² is 0.00, with z along the axis of Vzz. These counts move charge from anions to cations, so they compare only between sites with like neighbours, and to about 0.03 electron. A positive imbalance makes Vzz more positive, but uneven p orbitals, which aren't counted, often outweigh it.", "The isomer shift is against a source in Pt, from the density at the nucleus by a straight line that is fitted to the measured shifts of 12 sites. It misses those by nearly a fifth of their range, so the shift isn't given as a value."]}, "run_times": {"this_property": ["r²SCAN+rVV10 single point with electric field gradients (4 atoms, 6,250 k-points): 2.7 min on 4 vCPUs (Intel Xeon).", "r²SCAN+rVV10 single point with electric field gradients on a coarser k-mesh as a check (4 atoms, 2,700 k-points): 79 s on 4 vCPUs (Intel Xeon).", "r²SCAN+rVV10 single point (4 atoms, 256 k-points): 22 s on 4 vCPUs (Intel Xeon).", "Together these used 18 vCPU-minutes."]}}